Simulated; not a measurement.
{"material": "amorphous Hf₀.₆Ti₀.₄O₁.₄₅N₀.₃₆ on GaN", "family": "amorphous insulators on GaN and silicon carbide", "design": {"channel": "GaN", "host": "Hf", "guest": "Ti", "share": 0.4, "nitrogen": 0.2}, "what": "one cell of amorphous Hf₀.₆Ti₀.₄O₁.₄₅N₀.₃₆", "formula": "Hf22Ti15N14O53", "method": "Quenched from the melt with the learned potential PET-MAD, which also gave the vibrations, and relaxed with its cell in r²SCAN (our DFT code). The gap with vibrations is from one snapshot, so its difference from the gap at rest is noisy. A gap is at Γ. It passes over one filled level for every 20 anions, and up to as many empty ones that are spread over fewer than ten atoms. The optical permittivity is from r²SCAN in VASP.", "check_against_measurements": {"summary": "Barriers for holes were compared with 18 photoemission values from three groups, mostly of simple oxides on GaN. A change of insulator within one group's values was 0.63 eV off, against 1.03 eV for predicting no change, but among the metal oxides alone it was hardly better than predicting no change. Barriers for electrons failed the same check (1.6 eV off, no better than no change), and oxynitrides, the interface's own dipole and the other properties are unchecked.", "properties": {"barrier for holes": {"bar": "missed, with an error in a change of 0.63 eV, where 0.5 was allowed and predicting no change gives 1.03", "least_change_taken_as_resolved": "0.65 eV"}}, "failed": {"barrier for electrons": "an error in a change of 1.63 eV, against a bar of 0.50 and 1.60 for predicting no change"}}, "known_limit": "Against 12 measured cases on GaN and SiC, ten of this method's conduction edges were within about 0.8 eV, as often high as low. MgO's was about 3 eV too low, and that of an oxide of Al and Ti 1.5 eV too high. So a change in the barrier for electrons between insulators was no better than predicting none.", "caveats": ["By our own rule, a cell is partly crystallised if its cations' strongest Bragg peak is over half a perfect crystal's. Glassy ones have 0.15 to 0.4 of it, and some lie between.", "The hybrid's gaps of these glasses can miss those of real films by about 2 eV either way. Silica's is 9.9 eV against a measured 8.9 (Afanas'ev and Stesmans, 2000), and MgO's barriers on GaN are 2.3 eV for holes and 0.1 for electrons, against a measured 1.2 and 2.8 (Supardan and colleagues, 2019)."], "quench_ps": 14.1, "partly_crystallised": false, "density_g_cm3": 7.132, "optical_permittivity_zz": 5.082, "gap_ev": {"r2scan": 3.122, "hse06": 4.192, "dielectric_dependent_pbe0": 4.476, "dielectric_dependent_pbe0_with_vibrations": 3.987}, "cations": {"Hf": {"anions_around": 6.727, "median_bond_angstrom": 2.139}, "Ti": {"anions_around": 5.133, "median_bond_angstrom": 1.925}}, "largest_force_left_ev_angstrom": 0.026, "structure_from_learned_potential": {"lattice_angstrom": [[11.066, 0.0, 0.0], [0.0, 11.066, 0.0], [0.0, 0.0, 11.066]], "sites_fractional": [["O", 0.3164, 0.9564, 0.665], ["O", 0.509, 0.0692, 0.0934], ["O", 0.6289, 0.6748, 0.9143], ["O", 0.3356, 0.5418, 0.9846], ["N", 0.3089, 0.6184, 0.4148], ["O", 0.9243, 0.5091, 0.0464], ["Ti", 0.2387, 0.7418, 0.3136], ["Ti", 0.5309, 0.6346, 0.7886], ["Hf", 0.3183, 0.39, 0.8887], ["O", 0.1948, 0.8684, 0.4152], ["Hf", 0.5717, 0.0486, 0.9218], ["O", 0.6584, 0.9048, 0.2503], ["N", 0.7212, 0.9497, 0.0097], ["Ti", 0.5656, 0.3628, 0.1276], ["Ti", 0.9759, 0.0284, 0.7133], ["O", 0.3738, 0.814, 0.2408], ["Hf", 0.1983, 0.0237, 0.5096], ["O", 0.3177, 0.1612, 0.2614], ["O", 0.8284, 0.3685, 0.8738], ["O", 0.538, 0.248, 0.2592], ["Hf", 0.3251, 0.5778, 0.6044], ["Hf", 0.8296, 0.8809, 0.1956], ["Hf", 0.0047, 0.8142, 0.9265], ["O", 0.965, 0.9751, 0.0345], ["N", 0.9182, 0.9275, 0.3538], ["N", 0.4639, 0.4739, 0.2242], ["Hf", 0.9976, 0.8088, 0.4615], ["O", 0.7247, 0.1232, 0.4018], ["O", 0.0744, 0.7602, 0.0792], ["N", 0.1788, 0.3487, 0.389], ["Hf", 0.7762, 0.5426, 0.9232], ["O", 0.9678, 0.2588, 0.0313], ["O", 0.1935, 0.5736, 0.2088], ["O", 0.5364, 0.2518, 0.508], ["Ti", 0.8544, 0.4245, 0.42], ["N", 0.455, 0.3188, 0.0092], ["Hf", 0.0514, 0.5352, 0.7103], ["N", 0.0674, 0.6933, 0.342], ["O", 0.6418, 0.5092, 0.7537], ["Hf", 0.5369, 0.3731, 0.6533], ["N", 0.1971, 0.2181, 0.887], ["O", 0.4795, 0.497, 0.5282], ["O", 0.09, 0.1246, 0.4062], ["Ti", 0.473, 0.5618, 0.3644], ["Hf", 0.4932, 0.8735, 0.6519], ["Hf", 0.13, 0.5217, 0.4007], ["Hf", 0.6385, 0.0974, 0.2276], ["O", 0.9645, 0.4751, 0.2886], ["O", 0.5031, 0.0353, 0.3526], ["O", 0.1327, 0.4527, 0.8583], ["Ti", 0.0459, 0.3065, 0.8852], ["O", 0.7555, 0.3796, 0.3015], ["Hf", 0.2032, 0.8088, 0.7236], ["Ti", 0.0981, 0.0653, 0.9569], ["N", 0.1232, 0.1315, 0.6496], ["N", 0.2336, 0.3355, 0.1028], ["O", 0.7131, 0.1488, 0.8667], ["O", 0.9907, 0.3409, 0.7143], ["O", 0.0719, 0.9021, 0.6118], ["O", 0.8453, 0.7194, 0.954], ["O", 0.7458, 0.5107, 0.5144], ["O", 0.8228, 0.0729, 0.1949], ["Ti", 0.3133, 0.4806, 0.134], ["Hf", 0.8562, 0.3682, 0.1471], ["O", 0.7159, 0.2354, 0.1004], ["O", 0.8615, 0.7301, 0.5521], ["O", 0.1821, 0.0858, 0.0981], ["Ti", 0.6689, 0.1484, 0.5611], ["O", 0.4708, 0.8423, 0.4823], ["Hf", 0.1509, 0.2438, 0.2438], ["Ti", 0.7638, 0.6269, 0.6256], ["O", 0.4036, 0.2746, 0.7403], ["O", 0.8466, 0.7072, 0.2089], ["O", 0.8706, 0.8966, 0.8032], ["O", 0.8731, 0.5789, 0.7489], ["O", 0.6949, 0.4633, 0.0667], ["O", 0.3304, 0.1429, 0.5188], ["Ti", 0.4323, 0.1757, 0.3849], ["O", 0.0895, 0.6951, 0.8176], ["N", 0.3786, 0.7256, 0.7182], ["Hf", 0.2939, 0.1315, 0.7455], ["O", 0.3906, 0.0719, 0.8943], ["Ti", 0.5124, 0.8439, 0.3245], ["O", 0.2041, 0.4397, 0.6213], ["O", 0.9986, 0.4883, 0.5268], ["O", 0.5699, 0.687, 0.3347], ["O", 0.578, 0.0363, 0.6347], ["O", 0.9661, 0.2415, 0.2456], ["Hf", 0.3465, 0.1672, 0.0669], ["Hf", 0.0852, 0.2894, 0.5466], ["Ti", 0.8247, 0.2502, 0.7609], ["Hf", 0.9042, 0.1149, 0.3612], ["O", 0.1537, 0.6658, 0.6052], ["Hf", 0.0006, 0.6287, 0.1722], ["O", 0.9128, 0.2754, 0.4779], ["O", 0.5767, 0.8947, 0.8272], ["N", 0.1343, 0.9408, 0.8507], ["O", 0.4163, 0.4964, 0.7587], ["O", 0.622, 0.7242, 0.6676], ["Hf", 0.8362, 0.1138, 0.0034], ["O", 0.8507, 0.0959, 0.6317], ["Ti", 0.7327, 0.8368, 0.8901], ["N", 0.9613, 0.1371, 0.8483], ["N", 0.6986, 0.2835, 0.6618]]}, "structure_after_r2scan": {"lattice_angstrom": [[10.874, -0.225, 0.172], [-0.225, 11.243, -0.245], [0.172, -0.245, 10.847]], "sites_fractional": [["O", 0.3209, 0.9359, 0.653], ["O", 0.495, 0.0706, 0.0759], ["O", 0.6159, 0.6777, 0.9426], ["O", 0.3864, 0.5436, 0.9581], ["N", 0.3092, 0.6178, 0.4216], ["O", 0.9172, 0.5309, 0.0617], ["Ti", 0.2646, 0.7354, 0.3119], ["Ti", 0.5024, 0.6212, 0.8273], ["Hf", 0.3347, 0.3751, 0.8743], ["O", 0.261, 0.8887, 0.3693], ["Hf", 0.5642, 0.0566, 0.8952], ["O", 0.6884, 0.8895, 0.2423], ["N", 0.7005, 0.9805, 0.0149], ["Ti", 0.5627, 0.3483, 0.1301], ["Ti", 0.9825, 0.0293, 0.6942], ["O", 0.4369, 0.7338, 0.2597], ["Hf", 0.1647, 0.0085, 0.4634], ["O", 0.3121, 0.175, 0.2502], ["O", 0.8128, 0.3866, 0.8683], ["O", 0.5438, 0.2334, 0.256], ["Hf", 0.3303, 0.5683, 0.6037], ["Hf", 0.8754, 0.8875, 0.1808], ["Hf", 0.9822, 0.8134, 0.9173], ["O", 0.9598, 0.981, 0.0212], ["N", 0.9631, 0.9517, 0.3508], ["N", 0.458, 0.468, 0.2152], ["Hf", 0.9502, 0.7955, 0.4369], ["O", 0.7173, 0.1079, 0.4027], ["O", 0.0349, 0.7898, 0.0951], ["N", 0.1662, 0.3738, 0.3837], ["Hf", 0.7588, 0.5507, 0.9424], ["O", 0.963, 0.2844, 0.0239], ["O", 0.2084, 0.6179, 0.1706], ["O", 0.5328, 0.2315, 0.5066], ["Ti", 0.84, 0.4266, 0.4424], ["N", 0.4654, 0.3047, 0.9945], ["Hf", 0.0453, 0.5357, 0.7293], ["N", 0.0902, 0.7017, 0.3594], ["O", 0.6318, 0.5081, 0.79], ["Hf", 0.5519, 0.3784, 0.6294], ["N", 0.2066, 0.2158, 0.871], ["O", 0.4734, 0.4838, 0.5039], ["O", 0.0931, 0.1516, 0.3928], ["Ti", 0.474, 0.5706, 0.3516], ["Hf", 0.4947, 0.8603, 0.6664], ["Hf", 0.1143, 0.5387, 0.4358], ["Hf", 0.6359, 0.0735, 0.2055], ["O", 0.9544, 0.4938, 0.3066], ["O", 0.4952, 0.0183, 0.3264], ["O", 0.1488, 0.4526, 0.8586], ["Ti", 0.0608, 0.3063, 0.8823], ["O", 0.7465, 0.3804, 0.3191], ["Hf", 0.1966, 0.8048, 0.7084], ["Ti", 0.0978, 0.0666, 0.9343], ["N", 0.1189, 0.1213, 0.6328], ["N", 0.2378, 0.3578, 0.0865], ["O", 0.7205, 0.1577, 0.8642], ["O", 0.9947, 0.3393, 0.7188], ["O", 0.0663, 0.8857, 0.5792], ["O", 0.8201, 0.7529, 0.0149], ["O", 0.7167, 0.4901, 0.5534], ["O", 0.8322, 0.0677, 0.1941], ["Ti", 0.3219, 0.5013, 0.1158], ["Hf", 0.8545, 0.3806, 0.1589], ["O", 0.7245, 0.235, 0.1087], ["O", 0.8275, 0.729, 0.5597], ["O", 0.1671, 0.0999, 0.0859], ["Ti", 0.6567, 0.1339, 0.5669], ["O", 0.555, 0.8595, 0.4963], ["Hf", 0.1503, 0.2651, 0.2357], ["Ti", 0.7486, 0.6253, 0.654], ["O", 0.4102, 0.2695, 0.7231], ["O", 0.8733, 0.732, 0.2743], ["O", 0.8415, 0.8706, 0.8139], ["O", 0.8681, 0.6041, 0.7817], ["O", 0.6915, 0.4588, 0.0854], ["O", 0.317, 0.1204, 0.5047], ["Ti", 0.4309, 0.1562, 0.3704], ["O", 0.0922, 0.6956, 0.8302], ["N", 0.3684, 0.7156, 0.7248], ["Hf", 0.3053, 0.1178, 0.7107], ["O", 0.3767, 0.0666, 0.8777], ["Ti", 0.5724, 0.8086, 0.3369], ["O", 0.1892, 0.4409, 0.6141], ["O", 0.9677, 0.5096, 0.5532], ["O", 0.6195, 0.6602, 0.3651], ["O", 0.5555, 0.0468, 0.6834], ["O", 0.9611, 0.2565, 0.2436], ["Hf", 0.3424, 0.1641, 0.0515], ["Hf", 0.0902, 0.2866, 0.5412], ["Ti", 0.8233, 0.2614, 0.7646], ["Hf", 0.8988, 0.1264, 0.3609], ["O", 0.15, 0.65, 0.6099], ["Hf", 0.0139, 0.6399, 0.1856], ["O", 0.9131, 0.2853, 0.4826], ["O", 0.5603, 0.8837, 0.8421], ["N", 0.1129, 0.9361, 0.8259], ["O", 0.4186, 0.483, 0.7365], ["O", 0.6051, 0.7049, 0.6909], ["Hf", 0.8378, 0.1225, 0.0016], ["O", 0.8511, 0.0805, 0.6157], ["Ti", 0.7089, 0.8402, 0.9219], ["N", 0.9653, 0.1385, 0.8425], ["N", 0.7028, 0.2736, 0.6523]]}, "run_times": ["r²SCAN and HSE06 on the channel's crystal in our DFT code (4 atoms): 11 s on 16 vCPUs (Intel Xeon).", "melt, quench and vibrations of the glass with PET-MAD, 6 runs (104 atoms): 2,170 to 2,314 s each on 4 vCPUs (AMD EPYC).", "r²SCAN relaxation of the glass in our DFT code, 6 runs (104 atoms): 270 to 651 s each on 16 vCPUs (AMD EPYC, Intel Xeon).", "levels of the glass in our DFT code, once with HSE06 and twice with dielectric-dependent PBE0, 6 runs (104 atoms): 491 to 787 s each on 16 vCPUs (AMD EPYC).", "melt and quench of the insulator on the channel with PET-MAD, 10 runs (289 atoms): 822 to 1,958 s each on 16 vCPUs (AMD EPYC, Intel Xeon).", "r²SCAN relaxation of the stack in our DFT code, 10 runs (379 atoms): 500 to 854 s each on 16 vCPUs (AMD EPYC, Intel Xeon)."]}